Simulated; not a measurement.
{"material": "amorphous SiO₂/largely crystalline HfO₂ with an oxide layer of 50% Nb and 50% Tm, at 10.9×10¹⁴ cations/cm²", "family": "thinner and thicker dipole layers between amorphous silica and largely crystalline hafnia", "design": {"dopant": "Nb", "codopant": "Tm", "share": 50, "cations": 12}, "added_cations_1e14_per_cm2": {"Nb": 5.44, "Tm": 5.44}, "method": "Learned potentials made this structure. NEP89 quenched the two films, and PET-MAD relaxed them, and then, with every mass set to 25 u, melted the middle of the stack at 5000 K, held it at 3200 K for 4.5 ps, cooled it to 1400 K in 9 ps and then to 100 K, and relaxed it. r²SCAN in our DFT code at 500 eV (PAW, Γ point, dipole correction) then relaxed it for up to 12 steps, towards 0.12 eV/Å. Atoms tagged 0 stayed where the potentials put them, and those tagged 2 moved as one body. The undoped stacks' and crystalline oxides' values were calculated beforehand in our DFT code, with the same PAW files. A threshold shift is the vacuum step of a blank, which is the same stack with a layer of HfO₂, less this stack's. The learned potential is poor for open 4f shells, so it melted Lu in place of Tm, and only the DFT relaxation tells the two apart. There Tm is trivalent, with its 4f electrons held in the core, so their levels are left out of the gap. The blank's layer has as many cations as this one. What HSE06 adds to the blank is taken from a blank with eight. No cell was tested for whether bonds still join the silica to the hafnia.", "check_against_measurements": "At this dose the method failed its check. With La, Al and Y, mean shifts from the blank were 0.37 V off, where predicting no shift gives 0.29, though the three came out in the measured order. From the stack with no layer, which wasn't the check's zero, they were 0.20 V off. The measured values were interpolated or scaled from other doses, and the other elements and quantities are unchecked at this one. No measured shift was compared for Nb. No measured shift was compared for Tm.", "limits": "There is no silicon channel, gate metal or fixed charge, and the layer was put at the interface by hand. The potentials have no explicit long-range electrostatics. PET-MAD's energies favour large dipoles more than r²SCAN's do, so it probably exaggerates differences between layers. The slab's free faces can set its gap. The melt's height is fixed by an assumed volume for each oxide, which the added thickness mostly repeats.", "note": "This is one small glass. Its step scatters from glass to glass by 0.6 to 1.2 V, depending on the layer, so only the mean of many is a prediction. A state's shares are as our DFT code divides it among the atoms, and another division would give other shares.", "caution": "Some of these results are doubtful; see the notes after them.", "zero_of_the_shifts": "The blank only adds HfO₂ to HfO₂, which should shift nothing, yet its vacuum step lies 0.41 ± 0.05 V from that of the stack with no layer, for an unknown cause. So the zero of these shifts is unsure by about that much, and those from the blank were mostly more negative than the measured ones. This layer's mean shift is negative from the blank and positive from the stack with no layer, so the calculation doesn't show which way it moves a threshold.", "threshold_shift_of_all_cells_V": {"mean": -0.107, "standard_error": 0.078, "cells": 128, "mean_from_the_stack_with_no_layer": 0.303}, "r2SCAN": {"vacuum_step_hafnia_less_silica_eV": -1.239, "slab_gap_eV": 3.607, "highest_filled_state_shares": {"Si": 0.0, "O": 0.94, "Hf": 0.03, "Tm": 0.01, "Nb": 0.02}, "lowest_empty_state_shares": {"Si": 0.0, "O": 0.31, "Hf": 0.03, "Tm": 0.0, "Nb": 0.65}, "threshold_shift_V": -0.265, "largest_force_left_eV_per_angstrom": 0.116, "dopants": {"Nb": {"effective_coordination_number": 4.35, "oxygen_bond_angstrom": 1.896, "share_of_its_oxygens_on_Si": 0.0, "share_of_its_oxygens_on_Hf": 0.48}, "Tm": {"effective_coordination_number": 6.1, "oxygen_bond_angstrom": 2.251, "share_of_its_oxygens_on_Si": 0.24, "share_of_its_oxygens_on_Hf": 0.48}}, "Si_O_Si_bridges": 45, "oxygens_on_one_Si": 6, "O_O_bonds": 0}, "structure_from_the_learned_potentials": {"cell_angstrom": [10.5, 10.5, 31.0], "elements": "Si O Si O O O O O O Si O O Si O O O Si O O O Si O O O Si O O O O O Si O Si Si Si Si Si Si O O O O O Si Si O O O Si O O Si O Si Si O O Si O Si O O O O Si O O O O O Si O O Hf O O O O O O O O Hf Hf O Hf O O Hf O O O O O O O O O Hf Hf Hf Hf Hf Hf Hf O Hf O O O O O Hf Hf Hf Hf O O O Hf O O O Hf O O O Hf O O O O O Hf Hf O O O O Hf O Hf O O O Tm O O O Tm O O Nb O Nb O Tm O O O Nb O Tm O Nb O O Nb O O Nb O Tm O O O O O O Tm", "tags": "001010011000010001111111000001010000111000110110110101100110010001101110211221221112112121212112221212111221111211212211222211222212122112121221111111111111111111111111111111111111", "positions_angstrom": [[4.132, 8.754, 5.953], [2.688, 8.373, 5.251], [9.055, 10.053, 11.874], [7.721, 10.191, 6.314], [7.764, 0.086, 10.976], [3.812, 10.216, 6.561], [1.936, 1.716, 6.072], [4.073, 2.675, 10.298], [0.941, 5.335, 18.173], [5.612, 3.394, 6.665], [0.353, 2.418, 8.161], [10.269, 0.332, 6.668], [8.254, 7.881, 8.489], [0.856, 4.471, 11.669], [8.756, 3.938, 7.924], [3.432, 5.638, 8.371], [9.342, 2.672, 8.755], [2.685, 0.318, 10.742], [1.863, 6.887, 12.147], [5.775, 4.8, 10.536], [3.3, 7.585, 11.748], [4.517, 6.559, 11.91], [9.532, 3.077, 12.931], [1.264, 6.162, 9.723], [0.407, 1.832, 6.623], [3.043, 1.366, 8.341], [9.001, 9.326, 8.471], [4.945, 4.82, 6.242], [0.233, 7.231, 5.573], [0.095, 10.069, 11.286], [9.237, 6.753, 6.011], [3.228, 7.831, 10.098], [8.638, 3.799, 6.297], [2.546, 6.866, 8.996], [3.883, 5.871, 6.816], [1.753, 7.31, 6.099], [0.823, 6.023, 11.268], [8.984, 1.909, 13.903], [6.521, 2.369, 10.785], [9.83, 2.774, 5.796], [2.514, 5.866, 5.921], [5.71, 3.415, 8.269], [0.938, 1.998, 11.405], [1.399, 0.503, 11.736], [7.04, 8.724, 6.095], [5.92, 8.689, 18.367], [9.216, 0.457, 13.196], [8.46, 1.379, 8.277], [5.516, 3.365, 9.886], [9.384, 3.085, 10.305], [4.424, 7.41, 6.841], [8.378, 7.172, 11.492], [5.634, 8.903, 5.291], [5.768, 5.593, 11.986], [10.408, 3.189, 11.575], [9.16, 6.843, 7.634], [8.917, 5.226, 5.584], [3.7, 1.138, 9.798], [7.923, 7.417, 9.962], [3.354, 1.25, 6.772], [6.888, 8.104, 7.617], [9.778, 6.405, 11.5], [7.098, 3.296, 6.0], [4.581, 2.198, 6.261], [8.854, 0.055, 7.427], [5.594, 4.619, 13.226], [1.88, 0.463, 13.288], [1.863, 7.658, 7.718], [7.181, 6.368, 12.173], [3.589, 8.795, 12.711], [6.263, 0.723, 10.975], [8.114, 7.74, 5.348], [9.106, 1.521, 25.694], [6.538, 1.555, 19.545], [7.918, 4.917, 22.078], [6.297, 1.519, 25.745], [9.107, 5.024, 25.692], [7.919, 8.65, 22.019], [1.367, 3.27, 23.933], [3.862, 8.52, 25.696], [3.005, 0.304, 16.011], [4.255, 4.124, 16.514], [1.292, 8.526, 20.237], [10.401, 10.268, 25.321], [2.584, 10.17, 20.032], [3.841, 3.385, 21.619], [3.857, 1.526, 25.69], [5.089, 5.215, 21.563], [7.734, 1.521, 24.222], [5.426, 2.965, 20.465], [3.898, 6.769, 23.736], [8.036, 1.511, 22.075], [9.112, 8.522, 25.695], [10.387, 3.283, 19.62], [5.076, 8.245, 21.226], [3.854, 5.024, 25.696], [6.296, 5.019, 25.746], [3.892, 3.277, 23.736], [6.668, 4.844, 20.413], [5.151, 6.77, 25.321], [6.766, 8.688, 20.241], [2.485, 5.022, 24.22], [9.311, 3.132, 21.517], [9.171, 6.769, 21.641], [3.784, 6.757, 21.654], [6.617, 3.271, 23.932], [10.404, 6.77, 25.317], [10.384, 6.786, 19.982], [10.462, 10.096, 19.822], [7.97, 10.4, 19.897], [0.072, 1.521, 21.552], [9.143, 3.269, 23.738], [1.244, 4.97, 20.163], [3.737, 1.998, 16.637], [7.734, 5.021, 24.221], [3.888, 10.165, 21.545], [9.146, 10.269, 23.737], [1.047, 5.021, 25.743], [7.489, 6.756, 20.375], [9.349, 10.36, 21.597], [1.046, 1.519, 25.749], [6.303, 8.522, 25.747], [6.62, 10.27, 23.929], [5.146, 3.271, 25.319], [7.11, 3.524, 16.607], [10.438, 8.5, 21.794], [6.622, 6.772, 23.935], [5.154, 10.269, 25.32], [1.37, 10.271, 23.933], [3.896, 10.267, 23.738], [2.609, 5.04, 22.118], [9.146, 6.772, 23.735], [3.171, 1.496, 22.069], [2.489, 8.522, 24.221], [2.483, 1.521, 24.222], [5.58, 0.114, 20.586], [2.458, 3.348, 20.231], [1.373, 6.772, 23.927], [5.701, 5.254, 18.663], [10.397, 3.269, 25.322], [1.091, 8.19, 18.13], [7.738, 8.521, 24.222], [1.053, 8.519, 25.744], [2.645, 8.53, 22.074], [5.622, 9.672, 15.468], [9.104, 3.387, 17.786], [2.485, 6.736, 20.138], [3.576, 7.964, 16.69], [10.191, 7.014, 16.31], [1.276, 1.528, 19.543], [5.407, 1.496, 17.824], [9.597, 1.748, 15.358], [5.369, 8.285, 16.657], [1.226, 8.984, 15.222], [1.597, 4.195, 16.436], [0.192, 0.707, 17.57], [6.916, 1.142, 16.088], [7.407, 2.069, 14.14], [8.481, 5.404, 18.125], [8.056, 1.471, 18.011], [9.13, 10.282, 18.076], [5.459, 0.606, 12.388], [0.998, 0.692, 15.353], [2.067, 5.897, 15.672], [5.875, 4.87, 16.882], [8.625, 8.56, 12.271], [10.344, 4.054, 16.187], [1.584, 7.654, 16.35], [5.177, 0.366, 9.791], [7.86, 3.233, 19.927], [9.728, 6.758, 18.07], [2.18, 2.721, 17.781], [5.674, 2.61, 13.224], [6.117, 6.625, 16.099], [8.739, 8.326, 18.526], [2.155, 2.791, 15.277], [10.375, 4.959, 21.673], [4.94, 1.768, 14.969], [8.283, 9.948, 16.501], [3.967, 10.338, 13.992]]}, "structure_after_r2SCAN": {"cell_angstrom": [10.5, 10.5, 31.0], "elements": "Si O Si O O O O O O Si O O Si O O O Si O O O Si O O O Si O O O O O Si O Si Si Si Si Si Si O O O O O Si Si O O O Si O O Si O Si Si O O Si O Si O O O O Si O O O O O Si O O Hf O O O O O O O O Hf Hf O Hf O O Hf O O O O O O O O O Hf Hf Hf Hf Hf Hf Hf O Hf O O O O O Hf Hf Hf Hf O O O Hf O O O Hf O O O Hf O O O O O Hf Hf O O O O Hf O Hf O O O Tm O O O Tm O O Nb O Nb O Tm O O O Nb O Tm O Nb O O Nb O O Nb O Tm O O O O O O Tm", "tags": "001010011000010001111111000001010000111000110110110101100110010001101110211221221112112121212112221212111221111211212211222211222212122112121221111111111111111111111111111111111111", "positions_angstrom": [[4.132, 8.754, 5.953], [2.688, 8.373, 5.251], [8.973, 9.926, 11.852], [7.721, 10.191, 6.314], [7.674, -0.104, 10.945], [3.812, 10.216, 6.561], [1.936, 1.716, 6.072], [4.092, 2.514, 10.36], [0.608, 5.232, 17.688], [5.612, 3.394, 6.665], [0.353, 2.418, 8.161], [10.269, 0.332, 6.668], [8.254, 7.881, 8.489], [0.863, 4.333, 11.567], [8.756, 3.938, 7.924], [3.432, 5.638, 8.371], [9.342, 2.672, 8.755], [2.589, 0.182, 10.622], [2.214, 6.465, 12.088], [5.675, 4.513, 10.823], [3.471, 7.439, 11.708], [4.915, 6.732, 11.877], [9.507, 3.03, 12.856], [1.266, 6.164, 9.704], [0.407, 1.832, 6.623], [3.043, 1.366, 8.341], [9.001, 9.326, 8.471], [4.945, 4.82, 6.242], [0.233, 7.231, 5.573], [-0.026, 9.898, 11.182], [9.237, 6.753, 6.011], [3.327, 7.752, 10.086], [8.638, 3.799, 6.297], [2.546, 6.866, 8.996], [3.883, 5.871, 6.816], [1.753, 7.31, 6.099], [0.958, 5.9, 11.26], [8.687, 1.918, 13.677], [6.552, 2.169, 10.594], [9.83, 2.774, 5.796], [2.514, 5.866, 5.921], [5.71, 3.415, 8.269], [0.755, 1.853, 11.14], [1.254, 0.387, 11.548], [7.04, 8.724, 6.095], [5.554, 8.537, 17.949], [9.179, 0.452, 13.097], [8.46, 1.379, 8.277], [5.521, 3.228, 9.868], [9.27, 3.141, 10.278], [4.424, 7.41, 6.841], [8.52, 7.072, 11.514], [5.634, 8.903, 5.291], [5.925, 5.53, 12.129], [10.352, 3.111, 11.488], [9.16, 6.843, 7.634], [8.917, 5.226, 5.584], [3.678, 0.996, 9.768], [8.048, 7.367, 9.982], [3.354, 1.25, 6.772], [6.888, 8.104, 7.617], [10.012, 6.506, 11.598], [7.098, 3.296, 6.0], [4.581, 2.198, 6.261], [8.854, 0.055, 7.427], [5.615, 4.668, 13.447], [1.709, 0.425, 13.081], [1.863, 7.658, 7.718], [7.461, 6.031, 12.124], [3.442, 8.669, 12.667], [6.198, 0.563, 10.879], [8.114, 7.74, 5.348], [8.618, 1.378, 25.201], [6.199, 1.41, 19.169], [7.435, 4.78, 21.578], [5.809, 1.376, 25.251], [8.619, 4.88, 25.198], [7.451, 8.493, 21.572], [0.879, 3.127, 23.439], [3.374, 8.376, 25.202], [2.676, 0.297, 15.726], [3.921, 4.081, 15.998], [0.86, 8.377, 19.766], [9.913, 10.125, 24.827], [2.178, 10.012, 19.532], [3.416, 3.248, 21.128], [3.369, 1.383, 25.197], [4.608, 5.107, 20.962], [7.246, 1.377, 23.728], [5.044, 2.822, 20.048], [3.41, 6.626, 23.242], [7.537, 1.376, 21.534], [8.625, 8.378, 25.201], [9.999, 3.164, 19.147], [4.598, 8.119, 20.809], [3.366, 4.88, 25.202], [5.808, 4.876, 25.252], [3.404, 3.134, 23.242], [6.223, 4.713, 19.866], [4.663, 6.627, 24.828], [6.283, 8.546, 19.845], [1.998, 4.878, 23.726], [8.854, 3.018, 21.018], [8.722, 6.618, 21.132], [3.312, 6.615, 21.17], [6.129, 3.127, 23.438], [9.916, 6.627, 24.823], [9.975, 6.629, 19.493], [10.069, 9.975, 19.387], [7.562, 10.173, 19.445], [-0.402, 1.396, 21.085], [8.655, 3.126, 23.244], [0.811, 4.828, 19.685], [3.456, 1.985, 16.304], [7.246, 4.877, 23.727], [3.434, 10.028, 21.058], [8.658, 10.126, 23.244], [0.559, 4.878, 25.249], [7.067, 6.628, 19.853], [8.905, 10.215, 21.12], [0.559, 1.376, 25.255], [5.815, 8.378, 25.253], [6.132, 10.126, 23.435], [4.658, 3.127, 24.825], [6.795, 3.368, 16.091], [9.96, 8.345, 21.307], [6.134, 6.628, 23.441], [4.666, 10.125, 24.826], [0.882, 10.128, 23.439], [3.409, 10.124, 23.244], [2.144, 4.894, 21.632], [8.659, 6.628, 23.241], [2.681, 1.361, 21.557], [2.001, 8.378, 23.728], [1.995, 1.378, 23.728], [5.156, -0.03, 20.154], [2.074, 3.23, 19.728], [0.885, 6.629, 23.433], [5.43, 5.084, 18.03], [9.909, 3.126, 24.828], [0.761, 8.086, 17.66], [7.25, 8.377, 23.729], [0.565, 8.376, 25.25], [2.156, 8.395, 21.585], [5.41, 9.668, 15.156], [8.796, 3.192, 17.201], [2.059, 6.599, 19.646], [3.269, 7.95, 16.163], [9.899, 6.919, 15.782], [0.892, 1.398, 19.112], [5.077, 1.418, 17.45], [9.038, 1.796, 15.227], [5.071, 8.196, 16.219], [0.871, 8.995, 14.812], [1.306, 4.162, 15.93], [-0.147, 0.632, 17.196], [6.628, 1.072, 15.661], [7.104, 1.998, 13.598], [8.177, 5.248, 17.545], [7.695, 1.296, 17.634], [8.779, 10.118, 17.636], [5.279, 0.522, 12.207], [0.668, 0.691, 15.07], [1.786, 5.873, 15.201], [5.598, 4.77, 16.227], [8.546, 8.457, 12.347], [10.065, 4.046, 15.653], [1.264, 7.621, 15.876], [5.128, 0.204, 9.665], [7.464, 3.14, 19.42], [9.409, 6.595, 17.525], [1.814, 2.656, 17.304], [5.289, 2.67, 12.849], [5.867, 6.597, 15.617], [8.448, 8.18, 17.969], [1.834, 2.722, 14.812], [9.916, 4.826, 21.198], [4.641, 1.761, 14.604], [8.067, 9.868, 15.994], [3.733, 10.325, 13.8]]}, "notes_on_the_results": {"known_limit": "Where our DFT code holds a lanthanide's 4f shell in the core, it uses pslibrary's PAW files with an added f projector. That projector was set by agreement with VASP, so a repeat in VASP isn't wholly independent. "}, "run_times": ["melt and quench of 2 cells with the learned potential PET-MAD, 64 runs (180 atoms): 2,581 to 5,042 s each on 4 vCPUs (AMD EPYC, Intel Xeon).", "r²SCAN relaxation in our DFT code, 128 runs (180 atoms): 157 to 736 s each on 16 vCPUs (AMD EPYC, Intel Xeon).", "HSE06 single point in our DFT code, 4 runs (180 atoms): 952 to 1,019 s each on 16 vCPUs (AMD EPYC)."]}